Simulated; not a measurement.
{"formula": "Pd3Sn", "space_group": "Pm-3m", "property": "orbital make-up of the electronic states", "method": {"name": "r²SCAN, with Löwdin's projections of the states", "program": "our DFT code", "known_error": "In our tests on 61 crystals, our DFT code and VASP agreed within 0.05 eV on a centre and 1 point on a share nine times in ten, but another choice of orbitals often changes a share by 10 to 60% of itself, and typically moves a centre by 0.1 eV, or by 0.3 for an early metal's d and 0.7 for a metal's p."}, "notes": ["Our DFT code projects the states on free atoms' orbitals, made orthogonal by Löwdin's method, and our own script averages over energy, so counts and shares are approximate.", "A shell's centre is the mean energy of the middle 80% of its filled states, over all its element's atoms, and its marks are the means around their 10% and 90% points. Its count includes its share of the bonds, so a formally empty shell has one too.", "Energies are from the Fermi level, and states are counted down to −12 eV, or −17 for Sn 5s and Sn 5p. A shell may have gaps between its marks, so its centre is a mean and needn't be a level. Weight in a distant band can pull a mark far out, and the centre too.", "Densities of states are of both spins, and are converged to about 5%, except beside narrow peaks and in dips. Those at the Fermi level are averaged over about 0.1 eV, so beside a steep edge they take in its tail.", "The rest of the states lies in shells that aren't named, such as most elements' outer s, or in no orbital, as between the atoms. Most metals' empty p shells aren't projected on, so their neighbours' counts and shares take in part of that weight.", "These states are calculated without spin–orbit coupling, which would split Sn 5p."], "caution": "Some of these results are doubtful; see the notes after them.", "structure": {"cell": {"a": 4.002}, "sites": [["Pd", "3c", 0, 0.5, 0.5], ["Sn", "1a", 0, 0, 0]], "relaxed_in": "r²SCAN", "starting_structure": "a measured one from the Crystallography Open Database"}, "values": {"filled_shells": {"Pd 4d": {"electrons_per_atom": 9.4, "centre_eV": -2.61, "lower_mark_eV": -4.5, "upper_mark_eV": -0.8}, "Sn 5s": {"electrons_per_atom": 1.4, "centre_eV": -7.37, "lower_mark_eV": -9.3, "upper_mark_eV": -0.7}, "Sn 5p": {"electrons_per_atom": 2.4, "centre_eV": -4.12, "lower_mark_eV": -5.7, "upper_mark_eV": -1.3}}, "states_at_the_fermi_level_per_eV_per_atom": 0.21, "mean_states_per_eV_per_atom_in_ranges_from_the_fermi_level": {"−1.5 to 0 eV": 1.24, "−0.3 to 0 eV": 0.77, "0 to 0.3 eV": 0.071, "0 to 1.5 eV": 0.29}, "shares_at_the_fermi_level_percent": {"Pd 4d": 76, "Sn 5p": 9, "Sn 5s": 7, "the rest": 8}, "states_at_the_fermi_level_per_eV_per_atom_of_its_element": {"Pd 4d": 0.21, "Sn 5s": 0.055, "Sn 5p": 0.074}}, "ground_state": {"method": "r²SCAN", "program": "our DFT code", "energy_above_hull_meV_per_atom": 0, "magnetic_order": "none"}, "notes_on_the_results": {"notes": ["Averaged over about 0.1 eV, the curve that gives the ranges' means has 0.343 at its own Fermi level, so the figures at the Fermi level depend much on how the states are smeared and sampled.", "Within 1.5 eV of the Fermi level the density of states, per eV and atom and averaged over about 0.1 eV, is highest (2.10) at −1.25 eV. Within 1.5 eV of the Fermi level it is lowest (0.053) at +0.20 eV.", "The remaining notes are on the crystal's structure and ground state.", "Learned potentials relaxed some other structures of this formula and put them higher, and DFT didn't calculate them, so one may still be lower.", "Spin–orbit coupling takes the ground state's density of states at the Fermi level from 0.21 to 0.16 per eV per atom."]}, "run_times": {"this_property": ["Our DFT code, r²SCAN single point with density of states (4 atoms, 9×9×9 k-mesh, 16×16×16 k-mesh for the density of states): 12 s on 4 vCPUs (Intel Xeon)."]}}